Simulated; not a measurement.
{"formula": "Sc3Co", "space_group": "Pnma", "property": "magnetic ground state among collinear orders", "method": {"name": "r²SCAN", "program": "dft", "known_error": "On metals of V to Ni other than oxides and halides in our tests, it told rightly whether a magnet has a net moment or is an antiferromagnet in 82 of 96, made strong magnets' net moments 14% too large on average, and gave moments to 13 of 22 that have no magnetic order. Its competing phases and elements may have used one too. Put on one zero, their energies agreed within 0.13 meV per atom in nine of ten, but about one magnetic run in fifty ended in another state."}, "notes": ["The moments are spins alone, and a site's is that within a sphere whose radius is about 0.4 of its atom's shortest bond.", "A label such as Sc3 counts that element's sites, in the structure's order.", "r²SCAN puts the magnetic metals Cr, Fe and Co too low in energy beside many of their compounds, so one that has been made can seem unstable, most of all where that element is among its competing phases.", "r²SCAN can give a metal moments that are too large, or that the real one lacks, and can choose the wrong order."], "caution": "Some of these results are doubtful; see the notes after them.", "structure": {"cell": {"a": 12.928, "b": 8.638, "c": 5.83}, "sites": [["Sc", "4c", 0.1068, 0.25, 0.2122], ["Sc", "4c", 0.3544, 0.25, 0.4505], ["Sc", "8d", 0.0368, 0.0652, 0.741], ["Sc", "8d", 0.2133, 0.5677, 0.4031], ["Co", "4c", 0.1811, 0.25, 0.6188], ["Co", "4c", 0.4391, 0.25, 0.0528]], "relaxed_in": "r²SCAN", "starting_structure": "a calculated one from the Materials Project"}, "values": {"magnetic_order": "antiferromagnetic", "kind_of_order_is_decided_in_this_method": true, "net_moment_μB_per_formula_unit": 0.0, "site_moments_μB": {"Sc3": [0.09, -0.09], "Sc4": [0.06, -0.06], "Co1": [0.41, -0.41], "Co2": [0.74, -0.74]}, "list_of_orders": [{"order": "the ground state's order (spins opposed in all of the Co1–Co2 pairs at 4.20 Å, none at 4.59 Å, none of the Co2–Co2 pairs at 4.63 Å and all of the Co1–Co1 pairs at 5.50 Å)", "energy_meV_per_magnetic_atom": -4.8}, {"order": "spins opposed in all of the Co1–Co2 pairs at 4.20 Å, half at 4.59 Å and half of the Co2–Co2 pairs at 4.63 Å (0.4 to 0.7 μB on only 3/4 of the Co)", "energy_meV_per_magnetic_atom": -1.8}, {"order": "spins opposed in all of the Co1–Co2 pairs at 4.20 Å, half at 4.59 Å, half of the Co2–Co2 pairs at 4.63 Å and half of the Co1–Co1 pairs at 5.50 Å", "energy_meV_per_magnetic_atom": -0.6}, {"order": "parallel spins on Co2 (0.6 μB on only half of the Co)", "energy_meV_per_magnetic_atom": 0}]}, "ground_state": {"method": "r²SCAN", "program": "dft", "energy_above_hull_meV_per_atom": 27}, "notes_on_the_results": {"notes": ["By their coarse meshes of k-points, the list's energies can be several meV off.", "Another structure of this formula, one built by analogy with a form of Y₃Co, in space group P2_12_12_1, lies 11 meV per atom below the crystal.", "Spins are parallel out to 3.28 Å, and opposed in all of the Co1–Co2 pairs at 4.19 Å and in none at 4.61 Å.", "This is the lowest state found from 13 collinear starts. The list's distances and energies, per Co, are from rougher runs with fewer k-points, on the structure relaxed from parallel spins. With the two compared states relaxed and with the full k-points, this state lies 5.5 meV per Co below the state whose large Co spins are parallel. The list leaves out further states, from +0.2 up."]}}